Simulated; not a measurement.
{"formula": "Ba2HgBiP", "space_group": "P2_1/m", "property": "relaxed structure and formation energy", "method": {"name": "r²SCAN+rVV10", "program": "our DFT code"}, "notes": ["A learned potential took the relaxation's first steps, and DFT finished it. No distortion of lower symmetry was looked for, except any that an order of spins or orbitals brings, so the crystal may be unstable against one.", "The values with spin–orbit coupling rest on a further run, with no atom moved. All the others leave it out. In our tests on six compounds, our DFT code and VASP differed by 0.01 eV per atom on average in the coupling's effect on the formation energy.", "The hull is built from a list of measured and predicted phases of these elements, in the same method. Most of those were relaxed by a learned potential and then loosely by DFT, which in a few left the potential's cell as it was.", "Without spin–orbit coupling, which lowers free atoms of Tl, Pb, Bi and Po, the cohesive energy is too high.", "A label such as Ba1 counts that element's sites, in the structure's order.", "Our list of phases has no other structure of this formula, so none was compared.", "Its two gaps alone don't show whether spin–orbit coupling has inverted the bands.", "Without spin–orbit coupling, the gap in r²SCAN+rVV10 of a compound of Pb, Bi or Po can be far wider than the real one, as it is in PbTe and Bi₂Te₃."], "caution": "Some of these results are doubtful; see the notes after them.", "values": {"formation_energy_eV_per_atom": -0.977, "energy_above_hull_meV_per_atom": 6, "cohesive_energy_eV_per_atom": 3.23, "band_gap_eV": 0.31, "gap_is_direct": true, "least_direct_gap_eV": 0.31, "density_g_per_cm3": 6.57, "volume_Å3_per_atom": 36.13, "magnetic_order": "none", "formation_energy_with_spin_orbit_eV_per_atom": -0.992, "band_gap_with_spin_orbit_eV": 0.24, "least_direct_gap_with_spin_orbit_eV": 0.27, "dimensions_of_bonding": 3, "is_polar": false, "nearest_neighbours_Å": {"Hg–P": 2.47, "Hg–Bi": 2.92, "Ba–P": 3.04}, "neighbours": {"Ba1": "2 P at 3.18 Å (97° apart), 3 Hg (1 at 3.65 and 2 at 3.77 Å) and 3 Bi (2 at 3.74 and 1 at 3.83 Å) [1 more Bi at 4.36 Å]", "Ba2": "3 P (1 at 3.04 and 2 at 3.25 Å), 3 Hg (1 at 3.72 and 2 at 3.81 Å) and 2 Bi at 3.79 Å [1 more Bi at 4.20 Å]", "Hg": "1 P at 2.47 Å and 2 Bi at 2.92 Å", "Bi": "2 Hg at 2.92 Å (110° apart) and 5 Ba (2 at 3.74, 2 at 3.79 and 1 at 3.83 Å) [1 more Ba at 4.20 Å]", "P": "1 Hg at 2.47 Å and 5 Ba (1 at 3.04, 2 at 3.18 and 2 at 3.25 Å) [PHgBa₅ octahedron, angles 82 to 103°]"}, "lowest_mixture_of_other_formulas": [{"formula": "Ba3Hg4Bi2", "space_group": "C2/m", "share_of_atoms": 0.36, "formation_energy_eV_per_atom": -0.764, "structure_is_from": "OQMD"}, {"formula": "Ba3P4", "space_group": "Fdd2", "share_of_atoms": 0.35, "formation_energy_eV_per_atom": -1.186, "structure_is_from": "the Materials Project"}, {"formula": "Ba2HgBi2", "space_group": "Pbcm", "share_of_atoms": 0.2, "formation_energy_eV_per_atom": -0.933, "structure_is_from": "Alexandria"}, {"formula": "Ba5Bi4", "space_group": "Cmce", "share_of_atoms": 0.09, "formation_energy_eV_per_atom": -1.187, "structure_is_by_analogy": true}], "energy_above_that_mixture_meV_per_atom": 6}, "structure": {"cell": {"a": 7.994, "b": 4.773, "c": 9.859, "beta": 106.17}, "sites": [["Ba", "2e", 0.1948, 0.25, 0.3942], ["Ba", "2e", 0.2301, 0.25, 0.9747], ["Hg", "2e", 0.5205, 0.25, 0.7381], ["Bi", "2e", 0.6972, 0.25, 0.3018], ["P", "2e", 0.8417, 0.25, 0.825]], "relaxed_in": "r²SCAN+rVV10", "before_relaxation": {"source": "a calculated one from the Alexandria database", "space_group": "P2_1/m", "cell": {"a": 8.176, "b": 4.814, "c": 10.065, "beta": 106.85}, "sites": [["Ba", "2e", 0.195, 0.25, 0.3914], ["Ba", "2e", 0.224, 0.25, 0.9731], ["Hg", "2e", 0.5166, 0.25, 0.7404], ["Bi", "2e", 0.7032, 0.25, 0.3031], ["P", "2e", 0.8372, 0.25, 0.8257]]}}, "notes_on_the_results": {"notes": ["With a gap as narrow as this crystal's, r²SCAN+rVV10 can put the wrong valley lowest, as it does in Ge.", "Through its 2 P, Ba1 shares an edge with 1 Ba, and corners with 6 Ba (Ba–P–Ba 97 to 165°). Through its 3 P, Ba2 shares edges with 3 Ba, and corners with 6 Ba (Ba–P–Ba 95 to 165°). That count leaves out Hg and Bi.", "The formation energy is relative to bcc Ba, solid Hg, rhombohedral Bi and black P (measured enthalpies usually start from red P or else from white P, which lies higher).", "No moments survive from a start with parallel spins.", "The band gap is direct, at a point near k = (0.04, 0, 0.01). Here k is in the reciprocal axes of the conventional cell."], "on_the_method": {"known_error": "On compounds with a large volume per atom in our tests, it missed measured formation enthalpies by 0.06 eV per atom and volumes by 1.7% on average. Its competing phases and elements may have used any of our builds. Put on one zero, their energies agreed within 0.13 meV per atom in nine of ten, but about one magnetic run in fifty ended in another state."}}, "run_times": {"relaxation_and_ground_state": ["The learned potential PET-MAD, first guess at the structure, which DFT may not use (10 atoms): 14 s on 4 vCPUs (AMD EPYC).", "Our DFT code, r²SCAN+rVV10 single point, 4 runs (10 atoms): from 15 s (36 k-points, light settings) to 36 s (32 k-points, spin-polarised) on 4 vCPUs (Intel Xeon), summing to 95 s.", "Our DFT code, r²SCAN+rVV10 single point (10 atoms, 128 k-points): 5 s on 16 vCPUs (AMD EPYC).", "Our DFT code, r²SCAN+rVV10 relaxation, 2 runs (10 atoms): 10 s (120 k-points, 2 steps) and 21 s (48 k-points, 7 steps) on 16 vCPUs (Intel Xeon).", "Our DFT code, r²SCAN+rVV10 single point with band energies, 2 runs (10 atoms, 72 k-points): 12 s (bands at 20 k-points) and 21 s (bands at 119 k-points) on 16 vCPUs (Intel Xeon).", "Our DFT code, r²SCAN+rVV10 single point with band energies, 2 runs (10 atoms, 72 k-points, bands at 10 k-points): 32 to 37 s each on 4 vCPUs (Intel Xeon).", "Our DFT code, r²SCAN+rVV10+SOC single point with band energies, 2 runs (10 atoms, 36 k-points): 20 s (bands at 15 k-points) and 25 s (with a search for the band edges over many further k-points) on 16 vCPUs (Intel Xeon).", "Together these used 42 vCPU-minutes."]}}